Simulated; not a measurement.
{"formula": "Sr2Pd3Ag4", "space_group": "Fmmm", "property": "relaxed structure and formation energy", "method": {"name": "r²SCAN", "program": "dft", "known_error": "On alloys and other crystals with few anions or none in our tests, it missed measured formation enthalpies by 0.05 eV per atom and volumes by 1.5% on average. Its competing phases and elements may have used any of our builds. Put on one zero, their energies agreed within 0.13 meV per atom in nine of ten, but about one magnetic run in fifty ended in another state."}, "notes": ["A learned potential took the relaxation's first steps, and DFT finished it. No distortion of lower symmetry was looked for, except any that an order of spins or orbitals brings, so the crystal may be unstable against one.", "The hull is built from a list of measured and predicted phases of these elements, in the same method. Most of those were relaxed by a learned potential and then loosely by DFT, which in a few left the potential's cell as it was.", "In our tests the cohesive energies of 22 transition metals missed by 0.4 eV per atom on average, and a compound carries its elements' errors in proportion.", "The states at the Fermi level are averaged over about 0.1 eV.", "A label such as Pd1 counts that element's sites, in the structure's order.", "The formation energy is relative to fcc Sr (ferromagnetic in r²SCAN, unlike the real metal; the moments lower that metal by about 8 meV per Sr atom), fcc Pd (ferromagnetic in r²SCAN, unlike the real metal; the moments lower that metal by about 10 meV per Pd atom) and fcc Ag.", "Our list of phases has no other structure of this formula, so none was compared."], "structure": {"cell": {"a": 5.469, "b": 9.595, "c": 13.994}, "sites": [["Sr", "8i", 0, 0, 0.3754], ["Pd", "4a", 0, 0, 0], ["Pd", "8e", 0.25, 0.25, 0], ["Ag", "16m", 0, 0.1685, 0.168]], "relaxed_in": "r²SCAN", "before_relaxation": {"source": "a calculated one from the Alexandria database", "space_group": "Fmmm", "cell": {"a": 5.527, "b": 9.698, "c": 14.141}, "sites": [["Sr", "8i", 0, 0, 0.3755], ["Pd", "4a", 0, 0, 0], ["Pd", "8e", 0.25, 0.25, 0], ["Ag", "16m", 0, 0.1677, 0.1681]]}}, "values": {"formation_energy_eV_per_atom": -0.377, "energy_above_hull_meV_per_atom": 26, "cohesive_energy_eV_per_atom": 3.42, "band_gap_eV": 0.0, "states_at_fermi_level_per_eV_per_atom": 0.3, "unenhanced_sommerfeld_coefficient_mJ_per_K2_per_mol_of_atoms": 0.7, "density_g_per_cm3": 8.38, "volume_Å3_per_atom": 20.4, "magnetic_order": "none", "dimensions_of_bonding": 3, "is_polar": false, "nearest_neighbours_Å": {"Pd–Pd": 2.73, "Ag–Ag": 2.78, "Sr–Ag": 3.23}, "neighbours": {"Sr": "8 Ag (4 at 3.23, 2 at 3.24 and 2 at 3.32 Å), 6 Pd (2 at 3.24 and 4 at 3.27 Å) and 1 Sr at 3.49 Å", "Pd1": "4 Pd at 2.76 Å, 4 Ag at 2.85 Å and 4 Sr at 3.24 Å [icosahedron]", "Pd2": "4 Pd (2 at 2.73 and 2 at 2.76 Å), 4 Ag at 2.83 Å and 4 Sr at 3.27 Å [icosahedron]", "Ag": "4 Ag (1 at 2.78, 2 at 3.15 and 1 at 3.23 Å), 3 Pd (2 at 2.83 and 1 at 2.85 Å) and 4 Sr (2 at 3.23, 1 at 3.24 and 1 at 3.32 Å)"}, "lowest_mixture_of_other_formulas": [{"formula": "SrPdAg4", "space_group": "P-6m2", "share_of_atoms": 0.667, "formation_energy_eV_per_atom": -0.274, "structure_is_by_analogy": true}, {"formula": "SrPd2", "space_group": "Fd-3m", "share_of_atoms": 0.333, "formation_energy_eV_per_atom": -0.661, "structure_is_from": "the Materials Project"}], "energy_above_that_mixture_meV_per_atom": 26}, "notes_on_the_results": {"notes": ["The relaxed crystal is itself among the listed phases, one from Alexandria.", "No lower state came from starting with parallel spins.", "Its electrons could fill whole bands, but these overlap the next by at least 1.60 eV."]}, "run_times": {"relaxation_and_ground_state": ["The learned potential PET-MAD, first guess at the structure, which DFT may not use (9 atoms): 12 s on 4 vCPUs (AMD EPYC).", "r²SCAN single point, 5 runs (9 atoms): from 10 s (75 k-points, spin-polarised) to 28 s (480 k-points) on 4 vCPUs, summing to 85 s.", "r²SCAN relaxation (9 atoms, 240 k-points, 5 steps): 12 s on 16 vCPUs (AMD EPYC).", "r²SCAN single point with band energies (9 atoms, 240 k-points, bands at 195 k-points): 15 s on 16 vCPUs (AMD EPYC).", "Together these used 14 vCPU-minutes."]}}